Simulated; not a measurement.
{"formula": "Pd3AuB", "space_group": "Pm-3m", "property": "relaxed structure and formation energy", "method": {"name": "r²SCAN", "program": "dft", "known_error": "On alloys and other crystals with few anions or none in our tests, it missed measured formation enthalpies by 0.05 eV per atom and volumes by 1.5% on average. Its competing phases and elements may have used any of our builds. Put on one zero, their energies agreed within 0.13 meV per atom in nine of ten, but about one magnetic run in fifty ended in another state."}, "notes": ["A learned potential took the relaxation's first steps, and DFT finished it. No distortion of lower symmetry was looked for, except any that an order of spins or orbitals brings, so the crystal may be unstable against one.", "The values with spin–orbit coupling rest on a further run, with no atom moved. All the others leave it out.", "The hull is built from a list of measured and predicted phases of these elements, in the same method. Most of those were relaxed by a learned potential and then loosely by DFT, which in a few left the potential's cell as it was.", "In our tests the cohesive energies of 22 transition metals missed by 0.4 eV per atom on average, and a compound carries its elements' errors in proportion.", "The states at the Fermi level are averaged over about 0.1 eV.", "The formation energy is relative to fcc Pd (ferromagnetic in r²SCAN, unlike the real metal; the moments lower that metal by about 10 meV per Pd atom), fcc Au and α-rhombohedral B.", "Our list of phases has no other structure of this formula, so none was compared."], "values": {"formation_energy_eV_per_atom": -0.142, "energy_above_hull_meV_per_atom": 82, "cohesive_energy_eV_per_atom": 4.53, "band_gap_eV": 0.0, "states_at_fermi_level_per_eV_per_atom": 0.09, "unenhanced_sommerfeld_coefficient_mJ_per_K2_per_mol_of_atoms": 0.21, "density_g_per_cm3": 12.14, "volume_Å3_per_atom": 14.41, "magnetic_order": "none", "formation_energy_with_spin_orbit_eV_per_atom": -0.135, "band_gap_with_spin_orbit_eV": 0.0, "states_at_fermi_level_with_spin_orbit_per_eV_per_atom": 0.11, "dimensions_of_bonding": 3, "is_polar": false, "nearest_neighbours_Å": {"Pd–B": 2.08, "Pd–Au": 2.94}, "neighbours": {"Pd": "2 B at 2.08 Å (180° apart), 8 Pd at 2.94 Å and 4 Au at 2.94 Å", "Au": "12 Pd at 2.94 Å [cuboctahedron]", "B": "6 Pd at 2.08 Å [BPd₆ octahedron]"}, "lowest_mixture_of_other_formulas": [{"formula": "Pd2B", "space_group": "Pnnm", "share_of_atoms": 0.485, "formation_energy_eV_per_atom": -0.277, "structure_is_from": "the Materials Project"}, {"formula": "Pd6Au2B", "space_group": "C2/m", "share_of_atoms": 0.346, "formation_energy_eV_per_atom": -0.213, "structure_is_from": "our own calculations"}, {"formula": "Pd3Au8", "space_group": "C2/m", "share_of_atoms": 0.169, "formation_energy_eV_per_atom": -0.099, "structure_is_from": "Alexandria"}], "energy_above_that_mixture_meV_per_atom": 82}, "structure": {"cell": {"a": 4.162}, "sites": [["Pd", "3c", 0, 0.5, 0.5], ["Au", "1a", 0, 0, 0], ["B", "1b", 0.5, 0.5, 0.5]], "relaxed_in": "r²SCAN", "before_relaxation": {"source": "a calculated one from the Alexandria database", "space_group": "Pm-3m", "cell": {"a": 4.199}, "sites": [["Pd", "3c", 0, 0.5, 0.5], ["Au", "1a", 0, 0, 0], ["B", "1b", 0.5, 0.5, 0.5]]}}, "notes_on_the_results": {"notes": ["No lower state came from starting with parallel spins.", "Its electrons could fill whole bands, but these overlap the next by at least 1.31 eV."]}, "run_times": {"relaxation_and_ground_state": ["The learned potential PET-MAD, first guess at the structure, which DFT may not use (5 atoms): 16 s on 4 vCPUs (AMD EPYC).", "r²SCAN single point, 5 runs (5 atoms): from 4 s (500 k-points, light settings) to 8 s (500 k-points, spin-polarised, light settings) on 4 vCPUs (Intel Xeon), summing to 29 s.", "r²SCAN relaxation (5 atoms, 500 k-points, 5 steps): 8 s on 4 vCPUs (Intel Xeon).", "r²SCAN single point with band energies (5 atoms, 686 k-points, bands at 118 k-points): 8 s on 4 vCPUs (Intel Xeon).", "r²SCAN single point with density of states (5 atoms, 256 k-points, 2,048-point k-mesh for the density of states): 9 s on 4 vCPUs (Intel Xeon).", "r²SCAN+SOC single point with density of states (5 atoms, 256 k-points, 2,048-point k-mesh for the density of states): 12 s on 4 vCPUs (Intel Xeon).", "Together these used 5.5 vCPU-minutes."]}}